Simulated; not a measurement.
{"material": "amorphous Ti₅₅Ta₄₅ oxide", "nominal_atomic_percent": {"O": 68.99, "Ta": 13.95, "Ti": 17.05}, "how_its_cells_were_made": "The learned potential PET-MAD-S 1.6 cooled 6 melts of about 100 atoms (starting temperature 3800 to 4300 K) at 84 to 95 K/ps, with its pressure corrected to DFT's, to 45% of their starting temperature, and then to 300 K in a few ps. VASP, in r²SCAN+rVV10 without spin, then relaxed each glass's atoms and volume at 0 K. Springs kept the hot anions from pairing. So fast a quench leaves more disorder than a real glass has, and the composition may really crystallise or unmix.", "cell": "Number 4 of 6. One cell's values scatter about the glass's.", "atoms_in_the_cell": {"O": 69, "Ta": 14, "Ti": 17}, "structure": {"method": "A learned potential's quench, last relaxed in r²SCAN+rVV10 by our DFT code.", "cubic_cell_side_angstrom": 10.926, "positions_angstrom": {"O": [[6.37, 4.75, 0.94], [0.13, 4.95, 3.6], [3.35, 8.3, 4.91], [1.9, 2.83, 9.46], [6.0, 7.56, 4.6], [8.43, 0.61, 2.42], [6.5, 1.82, 4.16], [6.61, 4.98, 6.38], [6.11, 1.61, 6.64], [10.5, 8.41, 2.26], [1.57, 8.11, 7.57], [0.86, 0.38, 6.27], [6.86, 2.5, 1.44], [6.53, 10.74, 0.51], [3.44, 4.73, 8.25], [3.44, 7.23, 9.4], [10.58, 6.58, 0.75], [4.44, 2.44, 2.66], [0.58, 8.75, 5.18], [8.04, 3.67, 4.43], [8.97, 3.75, 2.17], [7.19, 8.53, 8.29], [3.81, 4.37, 10.64], [8.49, 6.36, 2.62], [1.43, 8.61, 10.56], [7.58, 3.07, 9.75], [8.79, 5.9, 8.32], [1.47, 10.51, 8.47], [2.19, 1.06, 3.62], [8.25, 0.52, 7.05], [10.72, 2.54, 4.48], [1.68, 5.81, 5.68], [8.04, 3.14, 7.09], [9.33, 7.72, 9.97], [9.49, 1.92, 0.43], [5.5, 3.33, 8.3], [3.9, 0.91, 5.49], [3.87, 0.27, 1.33], [4.77, 3.54, 5.29], [1.18, 3.62, 1.21], [4.72, 2.18, 10.71], [3.93, 9.91, 9.99], [1.55, 2.87, 6.59], [10.05, 4.13, 10.42], [8.35, 5.77, 10.91], [6.08, 5.94, 9.05], [9.18, 9.71, 0.73], [1.75, 6.8, 3.05], [0.92, 5.79, 9.23], [8.62, 6.08, 5.1], [10.25, 4.5, 6.29], [9.62, 10.81, 4.61], [0.18, 0.03, 2.66], [8.33, 8.71, 5.36], [8.06, 8.74, 2.75], [6.04, 9.85, 6.28], [9.8, 9.22, 7.54], [8.22, 0.56, 9.51], [3.83, 9.5, 7.38], [1.25, 0.97, 0.46], [7.09, 7.9, 0.28], [4.67, 6.82, 6.89], [2.17, 9.23, 2.12], [10.74, 1.78, 8.9], [3.41, 1.43, 8.12], [3.78, 4.81, 2.21], [2.14, 6.15, 0.73], [2.3, 3.7, 3.99], [5.74, 0.57, 8.8]], "Ta": [[0.34, 0.85, 4.48], [2.64, 8.95, 9.03], [8.89, 7.69, 1.12], [7.45, 7.15, 9.53], [4.72, 0.27, 7.02], [0.26, 2.5, 10.69], [1.19, 7.78, 1.32], [2.14, 0.16, 1.92], [8.02, 9.63, 6.95], [1.42, 1.54, 7.94], [7.29, 1.76, 8.32], [8.13, 3.86, 0.41], [1.9, 4.86, 2.41], [4.92, 3.63, 1.18]], "Ti": [[7.78, 2.25, 3.02], [4.99, 0.27, 10.74], [9.23, 4.95, 3.63], [5.24, 5.22, 7.62], [3.73, 2.43, 4.3], [7.7, 7.5, 4.18], [10.17, 5.94, 9.83], [4.84, 8.26, 5.92], [8.31, 0.31, 0.37], [0.54, 9.43, 6.94], [9.44, 10.06, 2.93], [2.67, 5.69, 9.78], [6.55, 3.09, 5.58], [1.79, 7.43, 4.86], [0.88, 4.18, 5.42], [3.91, 3.08, 9.15], [8.56, 4.94, 6.75]]}}, "density": {"method": "The volume that VASP's r²SCAN+rVV10 gave after the learned potential's quench.", "known_error": "It was 4% from the measured density (root mean square) in 45 oxide glasses and dense films.", "g_per_cm3": 5.67}, "thermal_conductivity": {"method": "Calculated by the harmonic theory of Allen and Feldman, in r²SCAN+rVV10 without spin, by our plane-wave PAW DFT code. That relaxed the cell's atoms again at its volume, to 0.003 eV/Å, and found its force constants by perturbation theory, at 500 eV and Γ. They were interpolated to 4×4×4 wavevectors, with the long-ranged forces of the Born charges. A mode's diffusivity sums its couplings to the others by the heat flux, and we gave that sum's delta function a Gaussian's standard deviation of 1.2 meV, which is four spacings of the lower half of the modes. The modes have Bose–Einstein statistics, and the structure is frozen at every temperature. Anharmonicity, the long free paths of sound waves, any electrons' heat and a film's interfaces are left out.", "known_error": "It usually reads low, and it failed its check on films. For about 55 bulk oxide glasses at room temperature, it gave a median 0.8 of the measured value, and 0.65 to 1.1 for eight in ten. About a quarter of those were measured as diffusivities, which we multiplied by our own heat capacities. For 19 oxide and nitride films the median was 0.8 too, but that range was 0.5 to 1.6, and it predicted the changes between one laboratory's films no better than assuming none. In–Zn and In–Ga–Zn oxides read 0.45 to 0.75, and no oxide of Hf or Zr could be checked. Other temperatures are nearly unchecked, and the cold values can be much lower still, as Si₃N₄'s was at 100 K.", "at_300_k_w_per_m_k": 0.795, "along_x_y_and_z_at_300_k_w_per_m_k": [0.798, 0.81, 0.779], "by_temperature_w_per_m_k": {"100 K": 0.375, "150 K": 0.53, "200 K": 0.645, "250 K": 0.731, "300 K": 0.795, "400 K": 0.88, "500 K": 0.929, "600 K": 0.959}}, "dielectric_response": {"method": "Perturbation theory in r²SCAN+rVV10 by our DFT code, on a shifted 2×2×2 mesh, with the ions' part from the harmonic modes at Γ. One soft mode can dominate that part in a cell.", "known_error": "These weren't themselves checked against measurements. In 356 oxide cells both constants were a median 2% above those of a method in VASP, whose static constant erred by about 25% against measured oxides. That one was 1.6 to 1.8 times too high for five of nine films with much La or Zr, and only 0.4 to 0.6 of the four highest measured constants, those of Nb₂O₅, SrTa₂O₆, LaLuO₃ and a bismuth borate.", "electronic_dielectric_constant": 4.72, "static_dielectric_constant": 19.9, "mean_born_charges_e": {"O": -2.56, "Ta": 6.35, "Ti": 5.16}}, "run_times": ["r²SCAN+rVV10 relaxation, perturbation theory with a field and Allen–Feldman sums in our DFT code (100 atoms): 520 s on 16 vCPUs (AMD EPYC)."]}